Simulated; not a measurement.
{"formula": "Pt2SnSb", "space_group": "Pmma", "property": "electric field gradients and quadrupole couplings", "method": {"name": "r²SCAN", "program": "dft", "known_error": "These runs use's own PAW data, which differ from the ground state's."}, "notes": ["The gradients are for atoms at rest. Vzz is the tensor's principal value of largest size. A coupling is the size of eQVzz/h, for the isotope's tabulated quadrupole moment Q (Stone, IAEA, INDC(NDS)-0833, 2021). A site's number counts its element's sites in the structure's order.", "Spin–orbit coupling is left out, which can move the gradients at and beside Pt, Sn and Sb. In our tests it moved some heavy elements' by next to nothing, and Bi's in Bi₂Se₃ by over half."], "caution": "Some of these results are doubtful; see the notes after them.", "values": {"sites": {"Pt1": {"Vzz_1e21_V_per_m2": -12.0, "asymmetry": 0.04, "Vzz_axis": "towards a neighbouring Pt"}, "Pt2": {"Vzz_1e21_V_per_m2": -14.4, "asymmetry": 0.07, "Vzz_axis": "towards a neighbouring Pt"}, "Sn": {"Vzz_1e21_V_per_m2": 6.94, "asymmetry": 0.23}, "Sb": {"Vzz_1e21_V_per_m2": -0.93, "asymmetry": 0.75, "isotope": "121Sb", "quadrupole_coupling_size_MHz": 12.2, "highest_NQR_line_MHz": 3.35}}}, "structure": {"cell": {"a": 5.496, "b": 4.154, "c": 7.201}, "sites": [["Pt", "2a", 0, 0, 0], ["Pt", "2d", 0, 0.5, 0.5], ["Sn", "2e", 0.25, 0, 0.3351], ["Sb", "2f", 0.25, 0.5, 0.831]], "relaxed_in": "r²SCAN", "starting_structure": "a calculated one from the Open Quantum Materials Database"}, "ground_state": {"method": "r²SCAN", "program": "dft", "energy_above_hull_meV_per_atom": 11, "magnetic_order": "none"}, "notes_on_the_results": {"notes": ["By Löwdin's projections in the DFT code, Pt1's d orbitals hold 9.05 electrons, and dxy + dx²−y² − (dxz + dyz)/2 − dz² is +0.06, with z along the axis of Vzz; Pt2's d orbitals hold 9.05 electrons, and dxy + dx²−y² − (dxz + dyz)/2 − dz² is +0.07, with z along the axis of Vzz. These counts move charge from anions to cations, so they compare only between sites with like neighbours, and to about 0.03 electron. A positive imbalance makes Vzz more positive, but uneven p orbitals, which aren't counted, often outweigh it.", "The gradient at Pt1 and Pt2 is what is left of large parts that cancel.", "At Sn and Sb, a coarser mesh of k-points may change the gradient by up to a quarter, or by 0.04 × 10²¹ V/m² where it is small.", "We haven't compared a gradient at Pt1 and Pt2 with measurement, so the known error doesn't cover it.", "The remaining notes are on the crystal's structure and ground state.", "The crystal lies 11 meV per atom above another structure of this formula, one from OQMD in space group P-6m2."]}, "run_times": {"this_property": ["r²SCAN single point with electric field gradients (8 atoms, 2,464 k-points): 5.8 min on 4 vCPUs (Intel Xeon).", "r²SCAN single point with electric field gradients on a coarser k-mesh as a check (8 atoms, 1,134 k-points): 65 s on 4 vCPUs (Intel Xeon).", "r²SCAN single point (8 atoms, 540 k-points): 34 s on 4 vCPUs (AMD EPYC).", "Together these used 30 vCPU-minutes."]}}